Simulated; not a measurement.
{"formula": "Cd4ZnTe5", "space_group": "R3m", "property": "self-trapping of a carrier as a small polaron", "of": {"carrier": "hole"}, "method": {"name": "r²SCAN+rVV10 supercell at one k-point, searched from several distortions in PBEsol, with the carrier's self-interaction avoided by taking its energy from an orbital of the distorted, neutral cell and its forces from a run with a twentieth of it", "program": "VASP 6.6.1, with our DFT code for the permittivities", "known_error": "In 34 cases in oxides and halides, of which only three were free holes, it agreed with measurement on whether a carrier traps itself."}, "notes": ["Only a few of the crystal's bonds and sites were distorted, so a trap elsewhere isn't ruled out.", "The values leave out spin–orbit coupling.", "The remaining notes are on the crystal's structure and ground state.", "Without spin–orbit coupling, a narrow gap in r²SCAN+rVV10 of a compound of Sb, Te, Hg or Tl can be too wide as well as too narrow.", "With spin–orbit coupling a gap in r²SCAN+rVV10 is usually too narrow, so it needn't be nearer the real one than the gap without."], "values": {"trapping_energy_eV": 0.0}, "structure": {"cell": {"a": 4.543, "c": 55.94}, "sites": [["Cd", "3a", 0, 0, 0], ["Cd", "3a", 0, 0, 0.1969], ["Cd", "3a", 0, 0, 0.4015], ["Cd", "3a", 0, 0, 0.5985], ["Zn", "3a", 0, 0, 0.7997], ["Te", "3a", 0, 0, 0.1465], ["Te", "3a", 0, 0, 0.3512], ["Te", "3a", 0, 0, 0.5482], ["Te", "3a", 0, 0, 0.7526], ["Te", "3a", 0, 0, 0.9497]], "relaxed_in": "r²SCAN+rVV10", "starting_structure": "a calculated one from the Alexandria database"}, "ground_state": {"method": "r²SCAN+rVV10", "program": "our DFT code", "energy_above_hull_meV_per_atom": 14, "magnetic_order": "none"}, "notes_on_the_results": {"notes": ["The supercell has 70 atoms, and its images lie 12.0 Å apart. In that cell, at one mean-value k-point, away from Γ, VASP relaxed five starting distortions with PBEsol, in which none bound the hole, and then the likeliest of them with r²SCAN+rVV10. In r²SCAN+rVV10, at that k-point, the undistorted cell's highest filled orbital is 82% on Te and 17% on Cd, counting only what lies within spheres about the atoms.", "No self-trapped hole was found. From the likeliest starting structure it spread too far to count as localised in both functionals, even when the forces that it exerts on the atoms were artificially increased. So the trapping energy is given as 0. A large polaron, wider than the cell, isn't ruled out.", "A starting distortion around a single atom was calculated for Te, and for no other element. A lower state may have been missed, since the starting structures covered three of the five sites of Te. The valence-band top is mixed with Cd's 4d levels, which r²SCAN+rVV10 puts too high. That favours a free hole, so a hole that would trap itself may have been missed."]}, "run_times": {"this_property": ["Our DFT code, r²SCAN single point, 2 runs (10 atoms): 5 s (25 k-points) and 25 s (128 k-points) on 4 vCPUs.", "Our DFT code, r²SCAN single point with band energies (10 atoms, 25 k-points, bands at 35 k-points): 5 s on 16 vCPUs (AMD EPYC).", "Our DFT code, r²SCAN single point with band energies (10 atoms, 25 k-points, bands at 7 k-points): 12 s on 4 vCPUs (Intel Xeon 6975P-C).", "Our DFT code, r²SCAN DFPT Γ-point phonons, permittivity and Born charges with their ground state (10 atoms, 100 k-points, 200-point k-mesh for the density and further k-points of its own for the field's response): 9 s on one H100 GPU.", "pydefect, finite-size charge corrections, 2 runs: 3 to 4 s each on 4 vCPUs (AMD EPYC)."]}}